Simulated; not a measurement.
{"reaction": "[Pb(H₂O)₆]²⁺ + C₆H₄O₂²⁻ ⇌ [Pb(C₆H₄O₂)(H₂O)₂] + 4 H₂O", "what": "Binding of C₆H₄O₂²⁻, to give Pb(II) with 1 × catecholate, at a net charge of 0", "ligand": {"name": "catecholate", "as_a_neutral_molecule": "C₆H₆O₂", "SMILES_without_its_movable_protons,_and_with_its_donors_numbered": "[O-:1]c1ccccc1[O-:2]"}, "about": "An equilibrium in water at 25 °C and infinite dilution, of the sort that decides what wet etches, cleans and polishes dissolve and keep in solution. A complex here has one central atom, and is given in its lowest form found, with whatever number of bound waters that has. Ions and ligands are crossed to fill series, so many of these species would really precipitate, polymerise or react further, or form too slowly to be seen, and none of that is considered.", "series": ["Binding of C₆H₄O₂²⁻, to give M(II) with 1 × catecholate, at a net charge of 0", "Binding of L, with a charge of −2, to give Pb(II) with 1 × L, at a net charge of 0", "Binding of C₆H₄O₂²⁻, to give Pb(II) with n × catecholate, at a net charge of +2 − 2n"], "method": {"solvent": "There are two models of the water, both inside a continuum. The fuller one gives each solute 12 explicit outer waters, beyond any that are bound to its centre. The other has no outer waters. The continuum has no hydrogen bonds, and hydrates small or highly charged ions too weakly, so without outer waters a reaction that neutralises charge is often too favourable by many powers of ten.", "structures": "The learned potential OrbMol-v2, with a cheap continuum and corrections from DFT, searched the number of bound waters, the donors, the protons' places, the shape and the conformation. The lowest forms were then relaxed in B3LYP-D4 by PySCF, in C-PCM water with SMD's radii, with def2-SVP on H to F, def2-TZVP on heavier atoms (less the main groups' f functions), and diffuse functions on N, chalcogens and halogens. They were ranked by their free energy in ωB97M-V, the main method, less 8 kJ/mol for each bound water, which is our estimate of its gain from outer waters. The lowest was given outer waters, as were any close second and any likely form with one or two more bound waters, which may last only among outer ones. The lowest of those was then taken, by that method and the potential's vibrations, or by DFT's own where those were in doubt. It's used in every method. The model with no outer waters uses the form from which that cluster was begun, which needn't be its own lowest. Except under its clusters, a species is described below as it is with no outer waters.", "outer_waters": "The learned potential searched about 250 arrangements of the outer waters on that form, and B3LYP-D4 relaxed the whole of the likeliest cluster in which the solute keeps its protons and ligands. Its vibrations are from one-sided differences of DFT's forces, less the potential's estimate of their anharmonic error. A solute X has the chemical potential of X(H₂O)₁₂, less that of (H₂O)₁₂ at a twelfth of the liquid's concentration. One minimum so stands for the liquid's many arrangements. Bound waters may come off as it relaxes, which leaves more than 12 outer ones, and those further ones are subtracted at water's own chemical potential. The solute's conformation isn't searched again among the waters, so it may keep an inner hydrogen bond that they would really open. A free ligand, or an ion with only water's ligands, usually has the mean of two or three independent searches. Any CCSD(T) value with outer waters is ωB97M-V's, plus what CCSD(T) changes in the reaction without them, in which each proton is for this counted as H₃O⁺ less H₂O. There is none if a species has another form among the waters.", "free_energies": "All methods share the terms for nuclear motion: a rigid rotor with B3LYP-D4's unscaled harmonic vibrations, from differences of its forces, with Grimme's free-rotor entropy for modes under about 100 cm⁻¹. Small imaginary wavenumbers, which waters' nearly free turns often give, count as real. The terms include the spin's multiplicity and the symmetry number, which for a complex and its clusters is that of its donors on the nearest ideal polyhedron, halved if it's chiral and its ligand isn't. A linear complex has the whole molecule's, if that is larger. Other forms, conformers and orbital degeneracy aren't counted. Solutes are at 1 mol/L, and water is the pure liquid.", "energies": "Final energies are single points by PySCF, in the def2-TZVPD basis with density fitting, in SMD's continuum of water at 25 °C, with SMD18's radii for Br and I and at least 2 Å for each metal. Elements past Kr have def2's scalar-relativistic core potentials, and there is no other relativity, no spin–orbit coupling and no counterpoise correction. The second continuum is C-PCM, with 1.2 times the van der Waals radii (1.32 Å for H, and at least 2.4 Å for metals) and no surface tensions. The values in a vacuum are on the same structures. There most ions with two or more negative charges don't bind their last electrons, which only the basis holds in. CCSD(T) is a composite estimate of its basis limit in a vacuum, with ωB97M-V's solvation energy added: Hartree–Fock in quadruple zeta, MP2's correlation extrapolated from triple and quadruple zeta (both by PySCF), and Psi4's DLPNO-CCSD(T) less its local MP2 in triple zeta, with its normal cut-offs, but for a tight one on pairs and looser ones on triples. The bases are jun-cc-pV(n+d)Z for H, B to F and Al to Cl, cc-pwCVnZ for the d block, and aug-cc-pwCVnZ less its highest diffuse shell for the heavier p block, with core potentials from Cu on. The d block's outer cores and the heavier p block's d shells are correlated, and other cores are frozen. On 14 small reactions of ours, the local approximation was 0.014 eV (0.6% of their mean size) from canonical CCSD(T) on average, and at most 0.04 eV (3%), and bound every complex a little too weakly.", "water": "With outer waters, a water molecule's chemical potential is the step from (H₂O)₁₂ to (H₂O)₁₃, by the means of about 16 searches of each. Without them, it's that of one molecule in the continuum, at 55.34 mol/L.", "properties": "Charges, spins and Wiberg's bond orders are of ωB97M-V's orbitals in SMD, in intrinsic atomic orbitals that are built on the free atoms' Hartree–Fock orbitals. The frontier levels are that calculation's too, where the lowest empty one is often a diffuse state, and the dipole is about the centre of mass.", "tests": "Of 464 species that were searched again with twice the starts, 13 came out over 14 kJ/mol lower with outer waters, which is 2.5 powers of ten in a constant, and 13 as much higher. The largest fall was 25 kJ/mol. Of 925 searches of outer waters on ions that had several, 1 ended over 25 kJ/mol above their middle one, or the lower of two. Such a stray is left out, but wouldn't be noticed in a complex with a ligand, which nearly always has only one. In 189 reactions with no outer waters, ωB97M-V/def2-QZVPPD was 2.9 kJ/mol from the main method on average (4.2% of their free energies' mean size). In 189 reactions with no outer waters, ωB97M-V by Psi4 was 0.9 kJ/mol from the main method on average (1.3% of their free energies' mean size).", "runs": "The runs below include those on rival forms, whose warnings needn't apply to the forms that are used."}, "results": [{"model": "with 12 outer waters", "equation": "[Pb(H₂O)₆]²⁺ + C₆H₄O₂²⁻ ⇌ [Pb(C₆H₄O₂)(H₂O)₂] + 4 H₂O", "known_error": "Against 553 binding constants that were measured, or follow from measured constants, ωB97M-V's values with 12 outer waters were 2.5 powers of ten off on average (50% of their mean size), with a mean error of +1.8. The other methods' average misses were: PBE0-D3(BJ) 3.3, r²SCAN-D4 2.9, CCSD(T) 2.5 (on 131). Between like-charged cases that differ only in the ion or the ligand, the 2741 changes were off by 67% of their measured mean size, and 92% of the 1754 of a power of ten or more had the right sign. Within one oxidation state, the 2708 changes were off by 67% of their measured mean size, and 92% of the 1736 of a power of ten or more had the right sign. The check of ωB97M-V, whose marks were 2 powers of ten, 50% and 85%, was missed. For the 172 with a ligand that we class, like this one, as binding by two donors, the mean error was +2.3, with a standard deviation of 1.8. For the 77 with this case's charges, the mean error was +2.1, with a standard deviation of 2.1. For the 24 with this ion, the mean error was +0.6, with a standard deviation of 2.6. For the 9 with this ligand, the mean error was +2.7, with a standard deviation of 2.2.", "scatter": "Independent searches of one solute's outer waters scatter by about 6 kJ/mol, which here is a standard deviation of about 1.4 in the value.", "log₁₀ K of binding": {"ωB97M-V": 15.9, "PBE0-D3(BJ)": 16.4, "r²SCAN-D4": 14.6}, "agreement": "The 3 methods agree in sign, and span 1.8, or 11% of ωB97M-V's value. They share the structures and the model of the water, whose errors aren't in that spread."}, {"model": "with no outer waters", "equation": "[Pb(H₂O)₆]²⁺ + C₆H₄O₂²⁻ ⇌ [Pb(C₆H₄O₂)(H₂O)₂] + 4 H₂O", "known_error": "Against 553 binding constants that were measured, or follow from measured constants, ωB97M-V's values with no outer waters were 9.3 powers of ten off on average (185% of their mean size), with a mean error of +9.3. The other methods' average misses were: PBE0-D3(BJ) 10.0, r²SCAN-D4 10.1, LC-ωPBE-D3(BJ) 10.4, CCSD(T) 9.1 (on 188). Between like-charged cases that differ only in the ion or the ligand, the 2741 changes were off by 121% of their measured mean size, and 93% of the 1754 of a power of ten or more had the right sign. Within one oxidation state, the 2708 changes were off by 120% of their measured mean size, and 93% of the 1736 of a power of ten or more had the right sign. The check of ωB97M-V, whose marks were 2 powers of ten, 50% and 85%, was missed. For the 172 with a ligand that we class, like this one, as binding by two donors, the mean error was +9.8, with a standard deviation of 4.6. For the 77 with this case's charges, the mean error was +10.2, with a standard deviation of 3.4. For the 24 with this ion, the mean error was +7.2, with a standard deviation of 5.2. For the 9 with this ligand, the mean error was +15.7, with a standard deviation of 6.3.", "log₁₀ K of binding": {"ωB97M-V": 30.4, "PBE0-D3(BJ)": 30.6, "r²SCAN-D4": 29.6, "LC-ωPBE-D3(BJ)": 32.4, "CCSD(T)": 33.0}, "agreement": "The 5 methods agree in sign, and span 3.4, or 11% of ωB97M-V's value. They share the structures and the model of the water, whose errors aren't in that spread.", "in_another_continuum": {"ωB97M-V in C-PCM": 42.1}}], "free_energy's_parts_kJ_per_mol": {"ωB97M-V energy in a vacuum": -1725.1, "ωB97M-V SMD solvation": 1605.7, "B3LYP-D4 nuclear motion, with spin and symmetry": -54.2, "total with no outer waters": -173.6, "ωB97M-V change to the model with outer waters": 82.7, "total with 12 outer waters": -90.9}, "species": [{"species": "[Pb(H₂O)₆]²⁺", "spin": "singlet", "coordination_number": 6, "shape": "distorted pentagonal pyramidal", "bonds_to_the_centre": [{"donor": "H₂O", "B3LYP-D4_lengths_Å": [2.496, 2.624, 2.641, 2.651, 2.682, 2.748], "ωB97M-V_bond_orders": [0.26, 0.2, 0.2, 0.19, 0.18, 0.15]}], "ωB97M-V_charges_e": {"Pb": 1.35, "H₂O, on average": 0.11}, "most_positive_proton": {"on": "O", "ωB97M-V_charge_e": 0.43, "B3LYP-D4_bond_length_Å": 0.972}, "ωB97M-V_levels_eV": {"highest filled": -10.929, "lowest empty": 0.47}, "ωB97M-V_dipole_D": 7.43, "ωB97M-V_SMD_solvation_energy_kJ_per_mol": -942.1, "CCSD_T1_diagnostic": 0.0107, "B3LYP-D4_zero_point_energy_kJ_per_mol": 370.8, "symmetry_number": 5, "searched": {"relaxations by the learned potential": 264, "constitutions ranked by DFT": 13, "forms that DFT began to relax": 8}, "other_forms": [{"form": "[Pb(H₂O)₅]²⁺", "spin": "singlet", "shape": "square pyramidal", "donors": {"H₂O": 5}, "free_energy_above_it_with_no_outer_waters_kJ_per_mol": {"ωB97M-V": -4.6, "PBE0-D3(BJ)": -6.3, "r²SCAN-D4": -2.1, "LC-ωPBE-D3(BJ)": -7.9}}, {"form": "[Pb(H₂O)₄]²⁺", "spin": "singlet", "shape": "seesaw", "donors": {"H₂O": 4}, "free_energy_above_it_with_no_outer_waters_kJ_per_mol": {"ωB97M-V": -4.3, "PBE0-D3(BJ)": -5.6, "r²SCAN-D4": 0.9, "LC-ωPBE-D3(BJ)": -10.1}}, {"form": "[Pb(H₂O)₃]²⁺", "spin": "singlet", "shape": "trigonal pyramidal", "donors": {"H₂O": 3}, "free_energy_above_it_with_no_outer_waters_kJ_per_mol": {"ωB97M-V": -1.7, "PBE0-D3(BJ)": -2.8, "r²SCAN-D4": 7.3, "LC-ωPBE-D3(BJ)": -9.8}}], "forms_compared_with_outer_waters": {"about": "Each is from its own search, and as DFT left it. Their free energies are by ωB97M-V and the learned potential's vibrations, and are unsure by about 10 kJ/mol. ", "forms": [{"form": "[Pb(H₂O)₆]²⁺", "spin": "singlet", "shape": "pentagonal pyramidal", "donors": {"H₂O": 6}, "free_energy_kJ_per_mol": 0}, {"form": "[Pb(H₂O)₅]²⁺", "spin": "singlet", "shape": "square pyramidal", "donors": {"H₂O": 5}, "free_energy_kJ_per_mol": 2}, {"form": "[Pb(H₂O)₇]²⁺", "spin": "singlet", "shape": "pentagonal bipyramidal", "donors": {"H₂O": 7}, "free_energy_kJ_per_mol": 9}]}, "its_clusters_with_outer_waters": [{"hydrogen_bonds_given_to_the_outer_waters": 11, "hydrogen_bonds_taken_from_them": 6, "ωB97M-V_charge_on_them_e": 0.38, "B3LYP-D4_bonds_to_the_centre_Å": {"H₂O": [2.484, 2.65, 2.679, 2.708, 2.711, 2.745]}, "ωB97M-V_chemical_potential_less_that_with_no_outer_waters_kJ_per_mol": 3.3}, {"its_form_in_this_cluster": {"form": "[Pb(H₂O)₅]²⁺", "spin": "singlet", "shape": "square pyramidal", "donors": {"H₂O": 5}}, "hydrogen_bonds_given_to_the_outer_waters": 10, "hydrogen_bonds_taken_from_them": 4, "ωB97M-V_charge_on_them_e": 0.47, "B3LYP-D4_bonds_to_the_centre_Å": {"H₂O": [2.477, 2.546, 2.612, 2.627, 2.678]}, "ωB97M-V_chemical_potential_less_that_with_no_outer_waters_kJ_per_mol": 5.2}]}, {"species": "C₆H₄O₂²⁻", "spin": "singlet", "ωB97M-V_most_negative_donor's_charge_e": -0.92, "ωB97M-V_levels_eV": {"highest filled": -6.271, "lowest empty": 1.374}, "ωB97M-V_dipole_D": 12.17, "ωB97M-V_SMD_solvation_energy_kJ_per_mol": -926.7, "CCSD_T1_diagnostic": 0.017, "B3LYP-D4_zero_point_energy_kJ_per_mol": 218.0, "symmetry_number": 2, "searched": {"relaxations by the learned potential": 132, "constitutions ranked by DFT": 1, "forms that DFT began to relax": 3}, "its_clusters_with_outer_waters": [{"hydrogen_bonds_given_to_the_outer_waters": 0, "hydrogen_bonds_taken_from_them": 6, "ωB97M-V_charge_on_them_e": -0.68, "ωB97M-V_chemical_potential_less_that_with_no_outer_waters_kJ_per_mol": -67.7}, {"hydrogen_bonds_given_to_the_outer_waters": 0, "hydrogen_bonds_taken_from_them": 6, "ωB97M-V_charge_on_them_e": -0.68, "ωB97M-V_chemical_potential_less_that_with_no_outer_waters_kJ_per_mol": -67.4}, {"hydrogen_bonds_given_to_the_outer_waters": 0, "hydrogen_bonds_taken_from_them": 6, "ωB97M-V_charge_on_them_e": -0.65, "ωB97M-V_chemical_potential_less_that_with_no_outer_waters_kJ_per_mol": -65.4}]}, {"species": "[Pb(C₆H₄O₂)(H₂O)₂]", "spin": "singlet", "coordination_number": 4, "shape": "distorted seesaw", "opposite_each_other": ["H₂O and H₂O"], "bonds_to_the_centre": [{"donor": "phenolic O of C₆H₄O₂", "B3LYP-D4_lengths_Å": [2.268, 2.272], "ωB97M-V_bond_orders": [0.48, 0.48]}, {"donor": "H₂O", "B3LYP-D4_lengths_Å": [2.704, 2.705], "ωB97M-V_bond_orders": [0.17, 0.17]}], "ωB97M-V_charges_e": {"Pb": 1.24, "C₆H₄O₂": -1.42, "H₂O, on average": 0.09}, "most_positive_proton": {"on": "O", "ωB97M-V_charge_e": 0.421, "B3LYP-D4_bond_length_Å": 0.971}, "ωB97M-V_levels_eV": {"highest filled": -7.293, "lowest empty": 0.777}, "ωB97M-V_dipole_D": 9.63, "ωB97M-V_SMD_solvation_energy_kJ_per_mol": -140.0, "CCSD_T1_diagnostic": 0.0148, "B3LYP-D4_zero_point_energy_kJ_per_mol": 346.2, "symmetry_number": 2, "searched": {"relaxations by the learned potential": 528, "constitutions ranked by DFT": 62, "forms that DFT began to relax": 16}, "other_forms": [{"form": "[Pb(C₆H₄O₂)(H₂O)]", "spin": "singlet", "shape": "trigonal pyramidal", "donors": {"phenolic O of C₆H₄O₂": 2, "H₂O": 1}, "free_energy_above_it_with_no_outer_waters_kJ_per_mol": {"ωB97M-V": -5.6, "PBE0-D3(BJ)": -6.9, "r²SCAN-D4": -3.7, "LC-ωPBE-D3(BJ)": -7.6}}, {"form": "[Pb(C₆H₄O₂)]", "spin": "singlet", "shape": "bent", "donors": {"phenolic O of C₆H₄O₂": 2}, "free_energy_above_it_with_no_outer_waters_kJ_per_mol": {"ωB97M-V": -0.7, "PBE0-D3(BJ)": -3.4, "r²SCAN-D4": 4.7, "LC-ωPBE-D3(BJ)": -4.1}}], "B3LYP-D4_harmonic_wavenumbers_cm⁻¹": "26 49 57 70 79 91 108 136 163 190 201 222 308 312 320 352 376 475 479 519 579 601 613 751 753 792 863 869 937 978 1047 1108 1142 1219 1277 1282 1344 1466 1505 1571 1574 1606 1618 3159 3165 3174 3186 3753 3755 3831 3833", "B3LYP-D4_atoms_Å": "Pb 0.000 0.000 0.000; O -1.129 1.840 0.709; C -0.347 2.730 1.341; C -0.860 3.935 1.848; C -0.035 4.859 2.507; C 1.326 4.584 2.667; C 1.859 3.386 2.167; C 1.050 2.449 1.505; O 1.552 1.299 1.023; H -1.927 4.139 1.715; H -0.462 5.790 2.891; H 1.979 5.296 3.179; H 2.923 3.160 2.286; O 0.667 1.644 -2.042; O -0.353 -0.774 2.566; H 0.816 2.518 -1.647; H -0.273 0.031 3.104; H -1.262 -1.079 2.720; H -0.088 1.773 -2.639", "forms_compared_with_outer_waters": {"about": "Each is from its own search, and as DFT left it. Their free energies are by ωB97M-V and the learned potential's vibrations, and are unsure by about 10 kJ/mol. ", "forms": [{"form": "[Pb(C₆H₄O₂)(H₂O)₂]", "spin": "singlet", "shape": "seesaw", "donors": {"phenolic O of C₆H₄O₂": 2, "H₂O": 2}, "free_energy_kJ_per_mol": 0}, {"form": "[Pb(C₆H₄O₂)(H₂O)]", "spin": "singlet", "shape": "trigonal pyramidal", "donors": {"phenolic O of C₆H₄O₂": 2, "H₂O": 1}, "free_energy_kJ_per_mol": 6}, {"form": "[Pb(C₆H₄O₂)(H₂O)₃]", "spin": "singlet", "shape": "square pyramidal", "donors": {"phenolic O of C₆H₄O₂": 2, "H₂O": 3}, "free_energy_kJ_per_mol": 8}]}, "its_clusters_with_outer_waters": [{"hydrogen_bonds_given_to_the_outer_waters": 4, "hydrogen_bonds_taken_from_them": 5, "ωB97M-V_charge_on_them_e": -0.08, "B3LYP-D4_bonds_to_the_centre_Å": {"phenolic O of C₆H₄O₂": [2.291, 2.312], "H₂O": [2.646, 2.665]}, "ωB97M-V_chemical_potential_less_that_with_no_outer_waters_kJ_per_mol": -16.0}], "the_first_cluster's_B3LYP-D4_atoms_Å": "Pb 0.000 0.000 0.000; O -0.454 2.192 0.487; C 0.517 2.837 1.147; C 0.397 4.186 1.518; C 1.426 4.840 2.212; C 2.592 4.149 2.549; C 2.726 2.797 2.195; C 1.705 2.130 1.507; O 1.811 0.825 1.176; H -0.519 4.719 1.248; H 1.309 5.892 2.485; H 3.399 4.651 3.087; H 3.628 2.239 2.458; O 1.295 1.076 -2.065; O -1.052 -0.286 2.411; H 1.975 1.738 -1.794; H -0.843 0.480 3.007; H -0.596 -1.072 2.804; H 0.651 1.553 -2.650; O -3.564 -0.433 1.373; H -2.679 -0.375 1.813; H -4.130 0.185 1.859; O 5.074 -1.304 2.035; H 5.207 -2.224 1.760; H 4.803 -0.825 1.211; O 0.411 -2.361 3.428; H 0.449 -3.114 2.820; H 1.279 -1.893 3.320; O -0.457 1.804 4.074; H -0.205 2.534 3.485; H 0.391 1.517 4.496; O -3.392 0.292 -1.265; H -2.776 -0.335 -1.674; H -3.436 0.022 -0.313; O -0.548 2.446 -3.517; H -1.011 1.920 -4.186; H -1.218 2.601 -2.795; O 4.092 0.181 -0.065; H 3.779 -0.377 -0.814; H 3.254 0.402 0.427; O 1.888 0.908 5.193; H 1.711 0.378 5.985; H 2.221 0.263 4.519; O 3.420 2.667 -1.238; H 3.114 3.150 -0.453; H 3.839 1.859 -0.864; O 2.907 -1.141 -2.236; H 2.250 -0.407 -2.297; H 2.393 -1.912 -1.953; O -2.222 2.808 -1.423; H -2.698 1.945 -1.386; H -1.557 2.726 -0.689; O 2.579 -0.768 3.157; H 2.283 -0.171 2.414; H 3.486 -1.048 2.893"}], "run_times": ["a search by a learned potential (OrbMol-v2, with a cheap continuum), with single points by B3LYP-D4 in C-PCM water in PySCF, 4 runs (3 to 25 atoms): 18 to 581 s each on 8 vCPUs (AMD EPYC).", "relaxation of the likeliest forms by B3LYP-D4 in C-PCM water, in PySCF, 6 runs (13 to 28 atoms): 160 to 829 s each on 8 vCPUs (AMD EPYC, Intel Xeon).", "a search by a learned potential (OrbMol-v2, with a cheap continuum), with single points and forces by B3LYP-D4 in C-PCM water in PySCF, 3 runs (22 to 31 atoms): 365 to 925 s each on 8 vCPUs (AMD EPYC, Intel Xeon).", "relaxation of the likeliest forms by B3LYP-D4 in C-PCM water, in PySCF, 2 runs (3 to 12 atoms): 17 to 85 s each on 4 vCPUs (AMD EPYC).", "vibrations by B3LYP-D4 in C-PCM water, in PySCF, 5 runs (3 to 13 atoms): 5 to 364 s each on 4 vCPUs (AMD EPYC, Intel Xeon).", "def2-TZVPD single points in PySCF, in four functionals in SMD water, and in ωB97M-V also in C-PCM and a vacuum, 15 runs (3 to 22 atoms): 11 to 613 s each on 4 vCPUs (AMD EPYC, Intel Xeon).", "vibrations by B3LYP-D4 in C-PCM water, in PySCF, 5 runs (13 to 19 atoms): 124 to 351 s each on 16 vCPUs (AMD EPYC, Intel Xeon).", "a search for forms with more bound waters by a learned potential (OrbMol-v2, with a cheap continuum), with single points by B3LYP-D4 in C-PCM water in PySCF, 2 runs (22 to 25 atoms): 85 to 185 s each on 8 vCPUs (AMD EPYC).", "a search of outer waters by a learned potential (OrbMol-v2, with a cheap continuum), 12 runs (48 to 61 atoms): 512 to 1,383 s each on 32 vCPUs (AMD EPYC, Intel Xeon).", "relaxation with outer waters by B3LYP-D4 in C-PCM water, in PySCF, 12 runs (48 to 61 atoms): 545 to 1,751 s each on 16 vCPUs (AMD EPYC, Intel Xeon).", "def2-TZVPD single points in PySCF, in three functionals in SMD water, 7 runs (48 to 55 atoms): 645 to 1,150 s each on 16 vCPUs (AMD EPYC, Intel Xeon).", "def2-TZVPD single points in PySCF, in three functionals in SMD water, 5 runs (52 to 61 atoms): 700 to 1,409 s each on 32 vCPUs (AMD EPYC).", "vibrations with outer waters by B3LYP-D4 in C-PCM water, in PySCF, 12 runs (48 to 55 atoms): 985 to 2,426 s each on 32 vCPUs (AMD EPYC, Intel Xeon)."]}